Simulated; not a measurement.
{"formula": "VFePd2", "space_group": "P4/mmm", "property": "magnetic ground state among collinear orders", "method": {"name": "r²SCAN", "program": "dft", "known_error": "On metals of V to Ni other than oxides and halides in our tests, it told rightly whether a magnet has a net moment or is an antiferromagnet in 82 of 96, made strong magnets' net moments 14% too large on average, and gave moments to 13 of 22 that have no magnetic order. Its competing phases and elements may have used any of our builds. Put on one zero, their energies agreed within 0.13 meV per atom in nine of ten, but about one magnetic run in fifty ended in another state."}, "notes": ["The moments are spins alone, and a site's is that within a sphere whose radius is about 0.4 of its atom's shortest bond.", "Moments that are too large can reverse the polarisation's sign, as they do in iron.", "r²SCAN puts the magnetic metals Cr, Fe and Co too low in energy beside many of their compounds, so one that has been made can seem unstable, most of all where that element is among its competing phases.", "In our tests r²SCAN made most magnetic metals' net moments too large, a few by over half. A weak moment can be several times too large, and even a large one may not be real."], "caution": "Some of these results are doubtful; see the notes after them.", "structure": {"cell": {"a": 3.833, "c": 3.818}, "sites": [["V", "1a", 0, 0, 0], ["Fe", "1c", 0.5, 0.5, 0], ["Pd", "2e", 0, 0.5, 0.5]], "relaxed_in": "r²SCAN", "starting_structure": "a calculated one from the Alexandria database"}, "values": {"magnetic_order": "ferrimagnetic", "kind_of_order_is_decided_in_this_method": true, "net_moment_μB_per_formula_unit": 0.77, "magnetisation_T": 0.16, "site_moments_μB": {"V": -2.13, "Fe": 3.14, "Pd": 0.1}, "spin_polarisation_at_fermi_level_percent": -85, "list_of_orders": [{"order": "the ground state's order (spins opposed in all of the Fe–V pairs at 2.71 Å, none of the V–V pairs at 3.82 Å and none at 3.83 Å)", "energy_meV_per_magnetic_atom": 0}, {"order": "spins opposed in all of the Fe–V pairs at 2.71 Å, all of the V–V pairs at 3.82 Å and none at 3.83 Å", "energy_meV_per_magnetic_atom": 106}, {"order": "spins opposed in half of the Fe–V pairs at 2.71 Å, all of the V–V pairs at 3.82 Å and half at 3.83 Å", "energy_meV_per_magnetic_atom": 277}]}, "ground_state": {"method": "r²SCAN", "program": "dft", "energy_above_hull_meV_per_atom": 5}, "notes_on_the_results": {"notes": ["By their coarse meshes of k-points, the list's energies can be several meV off.", "The polarisation is averaged over about 0.1 eV, and is negative since it favours the minority spin.", "Spins are opposed in all of the Fe–V pairs at 2.71 Å and in none of the Fe–Fe pairs at 3.82 Å.", "This is the lowest state found from ten collinear starts. The list's distances and energies, per V or Fe atom, are from rougher runs with fewer k-points, on the structure relaxed from parallel spins. Some spins of a parallel start turned over by themselves, so there is no relaxed parallel state to compare with. The list leaves out further states, from +279 up."]}}